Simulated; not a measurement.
{"formula": "LiFe2F6", "space_group": "P4_2nm", "property": "effective masses", "method": {"name": "r²SCAN+U without spin–orbit coupling or phonons, as the bare bands' conductivity masses, averaged over each edge's carriers at 300 K", "program": "The DFT code and BoltzTraP2 26.3.1"}, "notes": ["A carrier's mass is the harmonic mean over directions.", "The distance to the next band is the least at one k-point, among the states within 0.1 eV of the edge.", "The moments are held in their order, which a real crystal may have lost at 300 K. Another order, even of nearly the same energy, can halve or double a heavy mass.", "Values are capped at 50 mₑ. A heavier mass is only rough, and the interpolation's noise can make it far too light.", "These masses can depend strongly on the U, and with the same U two codes differed by a quarter in one of our tests. Real carriers in such a crystal may hop as small polarons, which are left out.", "Coordinates of k are in the reciprocal axes of the conventional cell.", "The remaining notes are on the crystal's structure and ground state.", "In our tests on five chlorides and bromides, the gap in r²SCAN with a U was up to 1.5 eV too narrow. We have tested no fluoride, whose gap may be several eV too narrow.", "r²SCAN+U can choose the wrong magnetic order, or give one to a crystal that really has none."], "caution": "Some of these results are doubtful; see the notes after them.", "structure": {"cell": {"a": 4.666, "c": 9.287}, "sites": [["Li", "2a", 0, 0, 0], ["Fe", "2a", 0, 0, 0.3301], ["Fe", "2a", 0, 0, 0.6624], ["F", "4c", 0.1986, 0.1986, 0.5072], ["F", "4c", 0.1952, 0.1952, 0.8222], ["F", "4c", 0.2074, 0.2074, 0.1606]], "relaxed_in": "r²SCAN+U (U = 2.5 eV on Fe)", "starting_structure": "a measured one from the Crystallography Open Database"}, "values": {"electron_mass_mₑ": "over 50", "electron_masses_by_direction_mₑ": {"in the ab plane": "over 50", "along c": "over 50"}, "electron_density_of_states_mass_mₑ": 43, "effective_density_of_conduction_states_at_300_K_per_cm3": 7e+21, "conduction_bottom_at": "near k = (0.18, 0.18, 0.02)", "distance_to_the_next_conduction_band_of_its_spin_eV": 0.04, "hole_mass_mₑ": "over 50", "hole_masses_by_direction_mₑ": {"in the ab plane": "over 50", "along c": "over 50"}, "hole_density_of_states_mass_mₑ": 30, "effective_density_of_valence_states_at_300_K_per_cm3": 4e+21, "valence_top_at": "A", "distance_to_the_next_valence_band_of_its_spin_eV": 1.85}, "ground_state": {"method": "r²SCAN+U", "program": "dft", "energy_above_hull_meV_per_atom": 0, "magnetic_order": "antiferromagnetic"}, "notes_on_the_results": {"notes": ["Electrons, whose edge lies at a point near k = (0.18, 0.18, 0.02): 180 mₑ in the ab plane and 36000 along c, with a harmonic mean of 270. Their density-of-states mass, with all bands and valleys, is 42.8 mₑ. At the edge's own wavevector, the next band of its spin lies 0.11 eV higher. Among the states within 0.1 eV of the edge, that vertical distance falls to about 0.04 eV.", "Holes, whose edge lies at A: 140 mₑ in the ab plane and 890 along c, with a harmonic mean of 190. Their density-of-states mass, with all bands and valleys, is 29.6 mₑ. At the edge's own wavevector, the next band of its spin lies 1.87 eV lower. Among the states within 0.1 eV of the edge, that vertical distance falls to about 1.85 eV."], "on_the_method": {"known_error": "We have no test on magnets or on bands as narrow as its electrons' and holes', whose masses depend strongly on the functional and the U, and whose real carriers often hop as small polarons."}}, "run_times": {"this_property": ["r²SCAN+U single point with band energies, 5 runs (18 atoms, 192 k-points, spin-polarised): from 15 s (bands at 1 k-point) to 67 s (bands at 320 k-points) on 16 vCPUs (AMD EPYC), summing to 3.1 min.", "BoltzTraP2, band interpolation and Boltzmann transport (18 atoms, 8 bands, 62 irreducible k-points): 4 s on 4 vCPUs (Intel Xeon).", "Together these used 50 vCPU-minutes."]}}